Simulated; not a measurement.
{"series": "Ions by the loss of NH2 from P(NH2)ₙ, in the gas", "what_changes": "the number of NH2 ligands, n", "about": "These values are gathered from the members' own records, and the series may have further members that aren't given here. A pair of members is compared in the methods that have both. The methods disagree on it if two put it in opposite orders, each by more than any stated margin, and it's otherwise too close to tell if one is within that margin. Signs are counted likewise. A percentage is null where the mean size is within the margin. Agreement between methods doesn't show that they're right.", "quantities": [{"quantity": "the threshold at 0 K of dissociative attachment, with the electron on what is lost, in eV", "methods_and_checks": ["A threshold is the least energy that an electron has to bring for the parts at rest, with no barrier or resonance calculated, and a negative one means that the step gives out energy. Single points in PySCF, in a triple-zeta basis with diffuse functions (quadruple zeta for CCSD(T)), on ωB97X-D3(BJ) structures, with a shared spin–orbit shift and, unless the value is vertical, zero-point energy. A member may never have been made. Each ion has the lowest form that any start reached. Other isomers weren't searched for, and may lie lower. Thresholds of attachment aren't checked against measurements."], "members": [{"member": "e⁻ + P(NH2) → P + NH2⁻", "note": "The methods disagree on the spin of P(NH2): the singlet is lower in ωB97M-V, by up to 0.10 eV. The relaxed P(NH2) is taken as the triplet in every method.", "ωB97M-V": 2.55, "PBE0-D3(BJ)": 2.65, "r²SCAN-D4": 2.58, "B2GP-PLYP-D3(BJ)": 2.43, "CCSD(T)": 2.27}, {"member": "e⁻ + P(NH2)2 → P(NH2) + NH2⁻", "note": "The methods disagree on the spin of P(NH2): the singlet is lower in ωB97M-V, by up to 0.10 eV. The relaxed P(NH2) is taken as the triplet in every method.", "ωB97M-V": 2.72, "PBE0-D3(BJ)": 2.73, "r²SCAN-D4": 2.63, "B2GP-PLYP-D3(BJ)": 2.6, "CCSD(T)": 2.54}, {"member": "e⁻ + P(NH2)3 → P(NH2)2 + NH2⁻", "ωB97M-V": 2.87, "PBE0-D3(BJ)": 2.84, "r²SCAN-D4": 2.72, "B2GP-PLYP-D3(BJ)": 2.78, "CCSD(T)": 2.79}], "agreement": {"margin": 0.05, "all methods": {"on_each_member's_sign": {"agree": 3, "disagree": 0}, "on_each_pair's_order": {"agree": 2, "disagree": 0, "too_close_to_tell": 1}}, "PBE0-D3(BJ) against ωB97M-V": {"on_each_member's_sign": {"agree": 3, "disagree": 0}, "on_each_pair's_order": {"agree": 3, "disagree": 0}, "mean_difference": 0.0267, "mean_absolute_difference_as_percent_of_the_mean_size": 1.7, "mean_absolute_difference_in_changes_between_members_as_percent_of_their_mean_size": 40.6}, "r²SCAN-D4 against ωB97M-V": {"on_each_member's_sign": {"agree": 3, "disagree": 0}, "on_each_pair's_order": {"agree": 2, "disagree": 0, "too_close_to_tell": 1}, "mean_difference": -0.07, "mean_absolute_difference_as_percent_of_the_mean_size": 3.3, "mean_absolute_difference_in_changes_between_members_as_percent_of_their_mean_size": 56.2}, "B2GP-PLYP-D3(BJ) against ωB97M-V": {"on_each_member's_sign": {"agree": 3, "disagree": 0}, "on_each_pair's_order": {"agree": 3, "disagree": 0}, "mean_difference": -0.11, "mean_absolute_difference_as_percent_of_the_mean_size": 4.1, "mean_absolute_difference_in_changes_between_members_as_percent_of_their_mean_size": 9.4}, "CCSD(T) against ωB97M-V": {"on_each_member's_sign": {"agree": 3, "disagree": 0}, "on_each_pair's_order": {"agree": 3, "disagree": 0}, "mean_difference": -0.18, "mean_absolute_difference_as_percent_of_the_mean_size": 6.6, "mean_absolute_difference_in_changes_between_members_as_percent_of_their_mean_size": 62.5}}}, {"quantity": "the threshold at 0 K of dissociative ionisation, in eV", "methods_and_checks": ["A threshold is the least energy that an electron has to bring for the parts at rest, with no barrier or resonance calculated, and a negative one means that the step gives out energy. Single points in PySCF, in a triple-zeta basis with diffuse functions (quadruple zeta for CCSD(T)), on ωB97X-D3(BJ) structures, with a shared spin–orbit shift and, unless the value is vertical, zero-point energy. A member may never have been made. Each ion has the lowest form that any start reached. Other isomers weren't searched for, and may lie lower. The check that follows covers only the members that are marked as within it. On 16 measured thresholds of dissociative ionisation (of halomethanes, three hydrides and three carbonyls), ωB97M-V is off by a mean of 0.25 eV (2.1%), which passes the limit of 3% that was set beforehand, as do its trends."], "members": [{"member": "e⁻ + P(NH2) → P⁺ + NH2 + 2 e⁻", "note": "The methods disagree on the spin of P(NH2): the singlet is lower in ωB97M-V, by up to 0.10 eV. The relaxed P(NH2) is taken as the triplet in every method.", "ωB97M-V": 13.47, "PBE0-D3(BJ)": 13.71, "r²SCAN-D4": 13.73, "B2GP-PLYP-D3(BJ)": 13.42, "CCSD(T)": 13.48}, {"member": "e⁻ + P(NH2)2 → P(NH2)⁺ + NH2 + 2 e⁻", "ωB97M-V": 10.75, "PBE0-D3(BJ)": 10.85, "r²SCAN-D4": 10.76, "B2GP-PLYP-D3(BJ)": 10.7, "CCSD(T)": 10.74}, {"member": "e⁻ + P(NH2)3 → P(NH2)2⁺ + NH2 + 2 e⁻", "ωB97M-V": 9.46, "PBE0-D3(BJ)": 9.49, "r²SCAN-D4": 9.37, "B2GP-PLYP-D3(BJ)": 9.43, "CCSD(T)": 9.53}], "agreement": {"margin": 0.05, "all methods": {"on_each_member's_sign": {"agree": 3, "disagree": 0}, "on_each_pair's_order": {"agree": 3, "disagree": 0}}, "PBE0-D3(BJ) against ωB97M-V": {"on_each_member's_sign": {"agree": 3, "disagree": 0}, "on_each_pair's_order": {"agree": 3, "disagree": 0}, "mean_difference": 0.123, "mean_absolute_difference_as_percent_of_the_mean_size": 1.1, "mean_absolute_difference_in_changes_between_members_as_percent_of_their_mean_size": 5.2}, "r²SCAN-D4 against ωB97M-V": {"on_each_member's_sign": {"agree": 3, "disagree": 0}, "on_each_pair's_order": {"agree": 3, "disagree": 0}, "mean_difference": 0.06, "mean_absolute_difference_as_percent_of_the_mean_size": 1.1, "mean_absolute_difference_in_changes_between_members_as_percent_of_their_mean_size": 8.7}, "B2GP-PLYP-D3(BJ) against ωB97M-V": {"on_each_member's_sign": {"agree": 3, "disagree": 0}, "on_each_pair's_order": {"agree": 3, "disagree": 0}, "mean_difference": -0.0433, "mean_absolute_difference_as_percent_of_the_mean_size": 0.4, "mean_absolute_difference_in_changes_between_members_as_percent_of_their_mean_size": 0.5}, "CCSD(T) against ωB97M-V": {"on_each_member's_sign": {"agree": 3, "disagree": 0}, "on_each_pair's_order": {"agree": 3, "disagree": 0}, "mean_difference": 0.0233, "mean_absolute_difference_as_percent_of_the_mean_size": 0.3, "mean_absolute_difference_in_changes_between_members_as_percent_of_their_mean_size": 2.0}}}, {"quantity": "the threshold at 0 K of dissociative attachment, with the electron on what remains, in eV", "methods_and_checks": ["A threshold is the least energy that an electron has to bring for the parts at rest, with no barrier or resonance calculated, and a negative one means that the step gives out energy. Single points in PySCF, in a triple-zeta basis with diffuse functions (quadruple zeta for CCSD(T)), on ωB97X-D3(BJ) structures, with a shared spin–orbit shift and, unless the value is vertical, zero-point energy. A member may never have been made. Each ion has the lowest form that any start reached. Other isomers weren't searched for, and may lie lower. Thresholds of attachment aren't checked against measurements."], "members": [{"member": "e⁻ + P(NH2) → P⁻ + NH2", "note": "The methods disagree on the spin of P(NH2): the singlet is lower in ωB97M-V, by up to 0.10 eV. The relaxed P(NH2) is taken as the triplet in every method.", "ωB97M-V": 2.44, "PBE0-D3(BJ)": 2.42, "r²SCAN-D4": 2.34, "B2GP-PLYP-D3(BJ)": 2.41, "CCSD(T)": 2.31}, {"member": "e⁻ + P(NH2)2 → P(NH2)⁻ + NH2", "ωB97M-V": 2.79, "PBE0-D3(BJ)": 2.76, "r²SCAN-D4": 2.66, "B2GP-PLYP-D3(BJ)": 2.76, "CCSD(T)": 2.69}, {"member": "e⁻ + P(NH2)3 → P(NH2)2⁻ + NH2", "ωB97M-V": 3.22, "PBE0-D3(BJ)": 3.18, "r²SCAN-D4": 3.08, "B2GP-PLYP-D3(BJ)": 3.19, "CCSD(T)": 3.15}], "agreement": {"margin": 0.05, "all methods": {"on_each_member's_sign": {"agree": 3, "disagree": 0}, "on_each_pair's_order": {"agree": 3, "disagree": 0}}, "PBE0-D3(BJ) against ωB97M-V": {"on_each_member's_sign": {"agree": 3, "disagree": 0}, "on_each_pair's_order": {"agree": 3, "disagree": 0}, "mean_difference": -0.03, "mean_absolute_difference_as_percent_of_the_mean_size": 1.1, "mean_absolute_difference_in_changes_between_members_as_percent_of_their_mean_size": 2.6}, "r²SCAN-D4 against ωB97M-V": {"on_each_member's_sign": {"agree": 3, "disagree": 0}, "on_each_pair's_order": {"agree": 3, "disagree": 0}, "mean_difference": -0.123, "mean_absolute_difference_as_percent_of_the_mean_size": 4.4, "mean_absolute_difference_in_changes_between_members_as_percent_of_their_mean_size": 5.1}, "B2GP-PLYP-D3(BJ) against ωB97M-V": {"on_each_member's_sign": {"agree": 3, "disagree": 0}, "on_each_pair's_order": {"agree": 3, "disagree": 0}, "mean_difference": -0.03, "mean_absolute_difference_as_percent_of_the_mean_size": 1.1, "mean_absolute_difference_in_changes_between_members_as_percent_of_their_mean_size": 0.0}, "CCSD(T) against ωB97M-V": {"on_each_member's_sign": {"agree": 3, "disagree": 0}, "on_each_pair's_order": {"agree": 3, "disagree": 0}, "mean_difference": -0.1, "mean_absolute_difference_as_percent_of_the_mean_size": 3.6, "mean_absolute_difference_in_changes_between_members_as_percent_of_their_mean_size": 7.7}}}]}